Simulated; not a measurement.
{"formula": "CaP2N4", "space_group": "Cc", "property": "spin–orbit splittings at the band edges", "method": {"name": "r²SCAN with spin–orbit coupling", "program": "dft", "known_error": "In our tests on 11 semiconductors with no atom heavier than tellurium, r²SCAN's split-off energies were typically 5% under the measured ones (in Carrier and Wei, arXiv:cond-mat/0403409), while its gaps are usually too narrow, and its spin splittings have had only one test against measurement (Sakano et al., arXiv:1205.3005)."}, "notes": ["The bands, and so the gap, were made self-consistent with spin–orbit coupling, with no atom moved.", "Coordinates of k are in the reciprocal axes of the conventional cell.", "The remaining notes are on the crystal's structure and ground state.", "The gap in r²SCAN is typically 20 to 30% too narrow, by our tests."], "caution": "The crystal's structure or ground state is in some doubt; see the notes after the results.", "values": {"r²SCAN_gap_without_the_coupling_eV": 4.08, "r²SCAN_gap_with_the_coupling_eV": 4.08, "valence_top_at": "zone-boundary point k = (0, 1, 0)", "conduction_bottom_at": "Γ", "valence_spin_splitting_meV": 0, "valence_spin_splitting_coefficient_α_eV_Å": "under 0.05", "conduction_spin_splitting_meV": 0, "conduction_spin_splitting_coefficient_α_eV_Å": "under 0.05"}, "structure": {"cell": {"a": 6.896, "b": 11.502, "c": 5.325, "beta": 129.46}, "sites": [["Ca", "4a", 0, 0.1299, 0], ["P", "4a", 0.0099, 0.4793, 0.1313], ["P", "4a", 0.3095, 0.1853, 0.7864], ["N", "4a", 0.0294, 0.2367, 0.591], ["N", "4a", 0.1848, 0.492, 0.0233], ["N", "4a", 0.2685, 0.0626, 0.9044], ["N", "4a", 0.3978, 0.1561, 0.5649]], "relaxed_in": "r²SCAN", "starting_structure": "a guess, made by putting other elements into another crystal's structure, and relaxing or resizing it with learned potentials"}, "ground_state": {"method": "r²SCAN", "program": "dft", "energy_above_hull_meV_per_atom": 77, "magnetic_order": "none"}, "notes_on_the_results": {"notes": ["Without the coupling, neither edge is a threefold level that lies clear of the other bands, so no split-off energy is given.", "Spins at the valence edge: the band's two branches lie within 1 meV of each other. Near the zone-boundary point k = (0, 1, 0) they have no splitting that is linear in k, or one with a coefficient under 0.05 eV Å.", "Spins at the conduction edge: the band's two branches lie within 1 meV of each other. Near Γ they have no splitting that is linear in k, or one with a coefficient under 0.05 eV Å. The fit gives about 0.025, which is too small to be resolved here.", "The remaining notes are on the crystal's structure and ground state.", "The crystal lies 77 meV per atom above another structure of this formula, one from our own calculations in space group Ama2."]}, "run_times": {"this_property": ["r²SCAN+SOC single point with band energies (14 atoms, 60 k-points, with a search for the band edges over many further k-points): 30 s on 16 vCPUs (AMD EPYC)."]}}